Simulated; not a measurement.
{"property": "adsorption energy", "adsorbate": "thiophene", "adsorbate_name": "thiophene", "adsorbate_formula": "C4H4S", "surface": "bare monoclinic HfO₂(-111)", "series": ["Adsorption of aromatic rings on bare monoclinic HfO₂(-111), changing the ring", "Adsorption of thiophene on bare oxides, changing the oxide", "Adsorption of thiophene on monoclinic HfO₂(-111), changing how the surface is ended"], "definition": "The energy of the slab with one adsorbate, less those of the relaxed clean slab and the free adsorbate, so that a negative one means binding. It has no zero-point, thermal or spin–orbit term.", "method": "Plane-wave PAW DFT, with a dipole correction and Gaussian smearing of 0.01 eV, extrapolated to none. r²SCAN+rVV10 relaxed the slabs at a cutoff of 570 eV with the Γ point. rev-vdW-DF2, RPBE-D3, HSE06-D3 and ωB97M-V are self-consistent single points on those structures, at 510 eV (570 for ωB97M-V). D3 is the dftd3 library's, with zero damping for RPBE and Becke–Johnson damping for HSE06. The free adsorbate is in a box, at Γ, relaxed from a conformer that the learned potential OrbMol chose. The DFT code's cutoffs are the middle of a smooth edge, and its single points have its search for lower electronic states. The slab's runs have no spin, and that with the adsorbate was tested for a magnetic state.", "slab": "The slab was cut from the bulk crystal, with 3 trilayers, of which the lowest is held. Its back is bare and relaxed. Its cell has 72 O and 36 Hf, and one adsorbate on one side, which is 0.76 per nm².", "search": "The learned potential PET-MAD with D3 and another learned potential proposed poses from 240 starts and 64 further moves. DFT took a few steps in 10 trials, and went on to relax 4. The search was for the whole molecule, and didn't look for its reactions, whose products may lie much lower. Starts were put in contact, so a barrier may lie between the gas and a structure here.", "known_errors": "Against 25 measured energies of small molecules on bare MgO, TiO₂ and ZnO, r²SCAN+rVV10 passed our check. It missed them by 0.12 eV on average (20% of their mean), always binding too strongly, and changes between like cases by 0.08 eV (23%). The other methods' errors in the energies were 9% in rev-vdW-DF2, 17% in RPBE-D3, 24% in HSE06-D3 and 19% in ωB97M-V. None of those adsorbates had S, so this case counts as unchecked. In 76 adsorptions of molecules on silicon and, less often, its oxide and nitride, mostly weak ones, the mean differences from our values corrected to CCSD(T) were 8% (0.05 eV) for r²SCAN+rVV10, 10% for rev-vdW-DF2, 12% for ωB97M-V, 15% for RPBE-D3 and 17% for HSE06-D3. In 70 random cases, two searches that were at least as thorough as this one differed by over 0.05 eV in five (by up to 1.2 eV, or about 50%), and in a sixth only one of them found a minimum with the molecule whole. So a lower structure is missed in a few per cent or more. In 25 cases, 1.3 to 2 times the area moved the energy by 0.02 eV on average (1%), and 0.19 at most. In 27 cases on nine crystalline faces, a slab half as thick again moved it by 0.01 eV on average (1%) and 0.08 at most, but on rutile TiO₂(110) the thickness moved it by up to 0.3 eV (12%).", "adsorption_energy_eV": {"r²SCAN+rVV10": -1.07, "rev-vdW-DF2": -0.87, "RPBE-D3": -0.83, "HSE06-D3": -1.18, "ωB97M-V": -1.17}, "agreement": "The 5 functionals agree on the sign. They span 0.35 eV, or 33% of r²SCAN+rVV10's value.", "log10_of_the_desorption_rate_per_s": {"about": "Only an estimate, which takes the binding energy for the barrier. Its prefactor of 1e16 per second is assumed, and could be off by two or three powers of ten. Each 0.1 eV of error in the energy is about another, and r²SCAN+rVV10 mostly binds too strongly, so the true rate is probably higher, and may lie outside the range. A reaction may come first.", "150 °C": {"r²SCAN+rVV10": 3, "range_over_the_functionals": [2, 6]}, "300 °C": {"r²SCAN+rVV10": 7, "range_over_the_functionals": [6, 9]}}, "in_r²SCAN+rVV10": {"geometry": {"about": "A bond here is a distance within 0.4 Å of the sum of two covalent radii, or 0.3 Å with H.", "binding": "Its S is bonded to 1 Hf of the surface.", "bonds_to_the_surface": {"adsorbate S (which had bonds to 2 C) to surface Hf (which had bonds to 6 O)": {"ang": [3.07], "bond_index_ICOBI": [0.2]}}, "height_of_its_lowest_C_over_the_outermost_O_ang": 1.54, "its_most_changed_bonds_free_and_adsorbed_ang": {"S–C": [[1.709, 1.727], [1.709, 1.723]], "C–C": [[1.417, 1.428], [1.368, 1.359], [1.368, 1.366]]}, "angles_free_and_adsorbed_deg": {"at its bonded S": [[92.3], [92.5]]}, "largest_move_in_the_slab_but_for_H_ang": {"O": 0.21}, "shortest_distance_to_its_periodic_images_ang": 7.78}, "parts_of_the_energy_eV": {"straining_the_slab": 0.15, "straining_the_adsorbate": 0.02, "joining_the_two_in_those_shapes": -1.24}, "rVV10's_term_within_the_whole_eV": -0.44, "bader_charges_e": {"net_on_the_adsorbate's_atoms": 0.07, "at_its_closest_bonds_before_and_after": {"adsorbate S (which had bonds to 2 C)": [0.26, 0.15], "surface Hf (which had bonds to 6 O)": [2.69, 2.68]}}, "dipole_of_the_free_adsorbate_debye": 0.51, "shift_of_the_vacuum_level_on_adsorption_eV": -0.49, "other_relaxed_structures": [{"binding": "Its C is near enough to the surface's Hf for a long or partial bond.", "closest_bonds": ["adsorbate C (which had bonds to 1 C, 1 H and 1 S) to surface Hf (which had bonds to 6 O), 3.04 Å"], "energy_from_the_same_zero_eV": -1.02}], "structure": {"about": "In Å, from the slab's nearest atom, with z along the outward normal.", "cell_ang": [[11.87, 0.0, 0.0], [-4.945, 11.033, 0.0], [0.0, 0.0, 30.0]], "adsorbate": ["C -1.50 -4.73 2.26", "C -1.86 -3.38 1.95", "C -0.80 -2.62 1.55", "S 0.65 -3.55 1.57", "C -0.17 -4.97 2.09", "H -2.20 -5.48 2.58", "H -2.87 -2.99 2.05", "H -0.75 -1.57 1.27", "H 0.35 -5.91 2.18"], "nearest_atoms_of_the_slab": ["O 0.00 0.00 0.00", "O -2.72 -0.93 -0.52", "O -0.64 -7.30 0.01", "O -0.13 -2.41 -1.33", "O -3.33 -4.58 -0.44", "Hf -2.12 -3.01 -1.13", "Hf 1.03 -4.22 -1.40", "O -0.90 -4.76 -1.00", "O 2.94 -4.66 -0.56", "Hf 1.11 -0.77 -1.46", "Hf -1.50 0.93 -0.91", "Hf -2.16 -6.43 -0.90"]}}, "orbital_levels_from_the_vacuum_eV": {"about": "A thin slab's edges differ from a thick crystal's, and may be those of either face. An empty level within 1.2 eV of the vacuum is left out.", "r²SCAN+rVV10": {"clean_slab_over_the_whole_zone": {"highest_filled": -6.84, "lowest_empty": -2.36}, "free_adsorbate": {"highest_filled": -6.04}, "clean_slab_on_the_mesh": {"highest_filled": -6.86, "lowest_empty": -2.3}, "with_the_adsorbate_on_the_mesh": {"highest_filled": -6.37, "lowest_empty": -2.29, "shares_of_those_on_the_adsorbate": [0.0, 0.7]}}, "HSE06": {"clean_slab_over_the_whole_zone": {"highest_filled": -7.52, "lowest_empty": -1.91}, "free_adsorbate": {"highest_filled": -6.53}, "with_the_adsorbate_on_the_mesh": {"highest_filled": -6.97, "lowest_empty": -1.91, "shares_of_those_on_the_adsorbate": [0.69, 0.71]}}}, "runs_below": "They are those on the slab with its adsorbate, and any that ran out of memory. The references' had like inputs, and are left out with their warnings. The first steps were stopped after six on purpose, which the DFT code can call a failure.", "run_times": ["relaxations with a learned potential, and not DFT (117 atoms): 29 s on one shared H100.", "search for poses with the learned potential PET-MAD-S 1.6.0 and D3 (117 atoms): 1,626 s on 16 vCPUs (AMD EPYC).", "r²SCAN+rVV10 first steps from several poses in the DFT code, 3 runs (117 atoms): 440 to 1,535 s each on 8 vCPUs (AMD EPYC, Intel Xeon).", "r²SCAN+rVV10 relaxation, 4 runs (117 atoms): 193 to 823 s each on 8 vCPUs (AMD EPYC, Intel Xeon).", "r²SCAN+rVV10 single point (117 atoms): 799 s on 8 vCPUs (AMD EPYC).", "run in the DFT code that needed more memory, 2 runs: 829 to 977 s each on 8 vCPUs (AMD EPYC, Intel Xeon).", "r²SCAN+rVV10 single point (117 atoms): 826 s on 16 vCPUs (Intel Xeon).", "rev-vdW-DF2 and RPBE single points (117 atoms): 88 s on 8 vCPUs (AMD EPYC).", "HSE06 single point (117 atoms): 977 s on 8 vCPUs (Intel Xeon).", "ωB97M-V single point (117 atoms): 2,503 s on 16 vCPUs (AMD EPYC)."]}